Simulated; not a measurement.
{"formula": "ZnS", "space_group": "P6_3mc", "property": "refractive index and optical absorption", "method": {"name": "r²SCAN by independent particles, moved to HSE06's gap, without excitons, local fields, phonons or spin–orbit coupling", "program": "dft", "known_error": "In our tests on 54 crystals with direct gaps over 1.2 eV, it missed the refractive index measured below the gap by 3% on average, while Abbe numbers were about a quarter too high, and absorption near the edge was often only half the measured."}, "notes": ["The onsets share the error of HSE06's gap. In our tests on 150 semiconductors to which it gave 1 to 4 eV, HSE06 missed the measured gap by 0.3 eV on average, and was up to about 1 eV too narrow in ionic ones.", "The remaining notes are on the crystal's structure and ground state.", "The gap in r²SCAN is typically 20 to 30% too narrow, by our tests."], "structure": {"cell": {"a": 3.806, "c": 6.245}, "sites": [["Zn", "2b", "1/3", "2/3", 0], ["S", "2b", "1/3", "2/3", 0.3743]], "relaxed_in": "r²SCAN", "starting_structure": "a measured one from the Crystallography Open Database"}, "values": {"refractive_index_at_long_wavelengths": 2.28, "electronic_permittivity": 5.19, "refractive_index_at_589_nm": 2.36, "refractive_index_at_589_nm_by_polarisation": {"across c": 2.36, "along c": 2.38}, "birefringence_at_long_wavelengths": 0.017, "birefringence_at_589_nm": 0.02, "abbe_number": 20, "onset_of_direct_absorption_at_1_per_μm_eV": 3.49, "onset_above_band_gap_eV": 0.04, "onset_of_direct_absorption_at_10_per_μm_eV": 4.78, "direct_absorption_at_589_nm_per_μm": 0, "efficiency_of_an_ideal_solar_cell_0.5_μm_thick_by_direct_absorption_percent": 1.3}, "measured": ["The measured refractive index is 2.288, for light of 1.4 μm polarised along c, at room temperature (quoted by Durvasula and Murarka, GACIAC HB-84-01, 1984).", "The measured refractive index is 2.285, for light of 1.4 μm polarised in the basal plane, at room temperature (quoted by Durvasula and Murarka, GACIAC HB-84-01, 1984).", "An index that is measured with visible or near-infrared light lies above its long-wavelength limit, and the more so the nearer the light is to the gap.", "Measured on ZnS (zincblende, F-43m): electronic permittivity 5.105 (polycrystal, CVD multispectral grade, high-frequency limit).", "Measured on ZnS (cubic, F-43m): electronic permittivity 5.1 (298 K).", "Measured on ZnS (zincblende, F-43m): electronic permittivity 5.35.", "Measured on ZnS (F-43m): refractive index 2.26 (infrared ATR crystal).", "Measured on ZnS (wurtzite, P63mc): refractive index 2.25 (at 5000 nm, in the basal plane).", "Measured on ZnS (wurtzite, P63mc): refractive index 2.378 (at 589.3 nm, along c, 293 K).", "Measured on ZnS (sphalerite, F-43m): refractive index 2.37 (at 589 nm).", "Measured on ZnS (wurtzite, P63mc): refractive index 2.356 (at 589.3 nm, in the basal plane, 293 K).", "Measured on ZnS (hexagonal, P63mc): refractive index 2.36 (at 633 nm, along c).", "Measured on ZnS (sphalerite, F-43m): refractive index 2.368 (visible).", "Measured on ZnS (hexagonal, P63mc): refractive index 2.35 (at 633 nm, in the basal plane).", "Measured on ZnS (phase not stated): refractive index 2.378 (at 589 nm, along c).", "Measured on ZnS (wurtzite, P63mc): size of the birefringence 0.02."], "ground_state": {"method": "r²SCAN", "program": "dft", "energy_above_hull_meV_per_atom": 0, "magnetic_order": "none"}, "notes_on_the_results": {"notes": ["Every transition is moved up by 0.67 eV, which makes the least direct gap 3.44 eV, as in HSE06. That is also its band gap.", "The transition across r²SCAN's least direct gap, at Γ, is allowed: its Kane energy 2|p|²/m is 7.0 eV, as a mean over polarisations (11 across c and 0.00 along c). That is summed over the 2 transitions within about 0.03 eV of the lowest. Another strong transition lies only 0.08 eV higher, and isn't counted.", "The polarisations' onsets lie close together: their spread, from where one reaches 1 per μm to where all do, is 0.08 eV.", "Up to 10 eV, the mean ε₂, smoothed, has peaks of 11 at 6.5 eV, 10 at 7.0 eV and 11 at 8.1 eV."]}, "run_times": {"this_property": ["HSE06 single point (4 atoms, 144 k-points): 7 s on 16 vCPUs (Intel Xeon).", "r²SCAN single point with independent-particle optics, 2 runs (4 atoms, 320 k-points): 11 s (1 k-point for the optics, 8 empty bands) and 68 s (16 empty bands) on 4 vCPUs (Intel Xeon).", "Together these used 7.1 vCPU-minutes."]}}